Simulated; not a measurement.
{"formula": "Y4RuGe8", "space_group": "Pmm2", "property": "relaxed structure and formation energy", "method": {"name": "r²SCAN", "program": "dft", "known_error": "On alloys and other crystals with few anions or none in our tests, it missed measured formation enthalpies by 0.05 eV per atom and volumes by 1.5% on average. Its competing phases and elements may have used any of our builds. Put on one zero, their energies agreed within 0.13 meV per atom in nine of ten, but about one magnetic run in fifty ended in another state."}, "notes": ["A learned potential took the relaxation's first steps, and DFT finished it. No distortion of lower symmetry was looked for, except any that an order of spins or orbitals brings, so the crystal may be unstable against one.", "The hull is built from a list of measured and predicted phases of these elements, in the same method. Most of those were relaxed by a learned potential and then loosely by DFT, which in a few left the potential's cell as it was.", "In our tests the cohesive energies of 22 transition metals missed by 0.4 eV per atom on average, and a compound carries its elements' errors in proportion.", "The states at the Fermi level are averaged over about 0.1 eV.", "A label such as Y1 counts that element's sites, in the structure's order.", "The formation energy is relative to hcp Y (ferromagnetic in r²SCAN, unlike the real metal; the moments lower that metal by about 40 meV per Y atom), hcp Ru and diamond Ge.", "Our list of phases has no other structure of this formula, so none was compared."], "structure": {"cell": {"a": 3.971, "b": 4.147, "c": 16.412}, "sites": [["Y", "1a", 0, 0, 0], ["Y", "1b", 0, 0.5, 0.4899], ["Y", "1c", 0.5, 0, 0.2064], ["Y", "1d", 0.5, 0.5, 0.7008], ["Ru", "1a", 0, 0, 0.7874], ["Ge", "1a", 0, 0, 0.3516], ["Ge", "1a", 0, 0, 0.6395], ["Ge", "1b", 0, 0.5, 0.153], ["Ge", "1b", 0, 0.5, 0.8653], ["Ge", "1c", 0.5, 0, 0.5425], ["Ge", "1c", 0.5, 0, 0.8678], ["Ge", "1d", 0.5, 0.5, 0.0533], ["Ge", "1d", 0.5, 0.5, 0.3452]], "relaxed_in": "r²SCAN", "before_relaxation": {"source": "a calculated one from the Alexandria database", "space_group": "Pmm2", "cell": {"a": 4.018, "b": 4.173, "c": 16.235}, "sites": [["Y", "1a", 0, 0, 0], ["Y", "1b", 0, 0.5, 0.4879], ["Y", "1c", 0.5, 0, 0.2025], ["Y", "1d", 0.5, 0.5, 0.6969], ["Ru", "1a", 0, 0, 0.7837], ["Ge", "1a", 0, 0, 0.3477], ["Ge", "1a", 0, 0, 0.6335], ["Ge", "1b", 0, 0.5, 0.1549], ["Ge", "1b", 0, 0.5, 0.8645], ["Ge", "1c", 0.5, 0, 0.5316], ["Ge", "1c", 0.5, 0, 0.867], ["Ge", "1d", 0.5, 0.5, 0.0494], ["Ge", "1d", 0.5, 0.5, 0.3427]]}}, "values": {"formation_energy_eV_per_atom": -0.632, "energy_above_hull_meV_per_atom": 72, "cohesive_energy_eV_per_atom": 4.77, "band_gap_eV": 0.0, "states_at_fermi_level_per_eV_per_atom": 0.5, "unenhanced_sommerfeld_coefficient_mJ_per_K2_per_mol_of_atoms": 1.17, "density_g_per_cm3": 6.38, "volume_Å3_per_atom": 20.79, "magnetic_order": "none", "dimensions_of_bonding": 3, "is_polar": true, "nearest_neighbours_Å": {"Ru–Ge": 2.38, "Ge–Ge": 2.54, "Y–Ge": 2.94}, "neighbours": {"Y1": "10 Ge at 2.94 to 3.26 Å", "Y2 and Y3": "10 Ge at 3.00 to 3.26 Å", "Y4": "10 Ge at 3.04 to 3.44 Å and 4 Ru at 3.20 Å", "Ru": "5 Ge (2 at 2.38, 1 at 2.43 and 2 at 2.44 Å) and 4 Y at 3.20 Å", "Ge1 and Ge8": "4 Ge at 2.87 Å and 4 Y at 3.07 to 3.10 Å", "Ge2": "1 Ru at 2.43 Å, 2 Ge at 2.54 Å and 6 Y (4 at 3.04 and 2 at 3.21 Å)", "Ge3, Ge5 and Ge7": "2 Ge at 2.54 to 2.57 Å (101 to 103° apart) and 6 Y at 3.00 to 3.32 Å", "Ge4": "2 Ru at 2.44 Å (117° apart), 4 Ge at 2.87 Å and 4 Y (2 at 3.03 and 2 at 3.35 Å)", "Ge6": "2 Ru at 2.38 Å (113° apart), 4 Ge at 2.87 Å and 4 Y (2 at 2.94 and 2 at 3.44 Å)"}, "shortest_distances_of_other_pairs_Å": {"Y–Y": 3.93, "Ru–Ru": 3.97}, "lowest_mixture_of_other_formulas": [{"formula": "Y3Ge5", "space_group": "Fdd2", "share_of_atoms": 0.684, "formation_energy_eV_per_atom": -0.774, "structure_is_from": "the Materials Project"}, {"formula": "Y2Ru3Ge5", "space_group": "Ibam", "share_of_atoms": 0.256, "formation_energy_eV_per_atom": -0.677, "structure_is_from": "the Materials Project"}, {"formula": "Ge", "share_of_atoms": 0.06}], "energy_above_that_mixture_meV_per_atom": 72}, "notes_on_the_results": {"notes": ["No lower state came from starting with parallel or opposed spins."]}, "run_times": {"relaxation_and_ground_state": ["The learned potential PET-MAD, first guess at the structure, which DFT may not use (13 atoms): 9 s on 4 vCPUs (Intel Xeon).", "r²SCAN single point, 3 runs (13 atoms): from 31 s (144 k-points, light settings) to 74 s (32 k-points, spin-polarised) on 4 vCPUs (Intel Xeon), summing to 2.4 min.", "r²SCAN single point, 9 runs: from 10 s (13 atoms, 140 k-points, spin-polarised, light settings) to 35 s (26 atoms, 70 k-points, spin-polarised, light settings) on 16 vCPUs, summing to 3.4 min.", "r²SCAN relaxation (13 atoms, 160 k-points, 6 steps): 22 s on 16 vCPUs (AMD EPYC).", "r²SCAN single point with band energies (13 atoms, 160 k-points, bands at 184 k-points): 18 s on 16 vCPUs (AMD EPYC).", "Together these used 76 vCPU-minutes."]}}